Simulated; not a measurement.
{"formula": "RbPb2LaBr8", "space_group": "P2/m", "property": "refractive index and optical absorption", "method": {"name": "r²SCAN+rVV10 by independent particles, moved to HSE06's gap, without excitons, local fields, phonons or spin–orbit coupling", "program": "dft", "known_error": "In our tests on 54 crystals with direct gaps over 1.2 eV, it missed the refractive index measured below the gap by 3% on average, while Abbe numbers were about a quarter too high, and absorption near the edge was often only half the measured."}, "notes": ["If p, d or f levels of Pb form a band edge, spin–orbit coupling mixes them, which can brighten a weak or forbidden transition, though not one that parity forbids, and can shrink the spread between polarisations. r²SCAN+rVV10 misplaces the f levels of La, so the transitions from or to them are unreliable.", "The onsets share the error of HSE06's gap. In our tests on ten halides of Tl or Pb, HSE06 without spin–orbit coupling missed the measured gap by 0.3 eV on average, either way.", "If this is a halide perovskite, its gap with the coupling is far too narrow: in our tests by 0.5 eV with germanium, and in static cubic cells by 1.1 to 2.1 with tin and 1.5 with lead.", "Coordinates of k are in the reciprocal axes of the conventional cell.", "The remaining notes are on the crystal's structure and ground state.", "Without spin–orbit coupling, the gap in r²SCAN+rVV10 of a halide of Tl or Pb is typically about 10% too narrow.", "With spin–orbit coupling a gap in r²SCAN+rVV10 is usually too narrow, so it needn't be nearer the real one than the gap without."], "caution": "Some of these results are doubtful; see the notes after them.", "structure": {"cell": {"a": 6.908, "b": 9.278, "c": 7.14, "beta": 90.64}, "sites": [["Rb", "1a", 0, 0, 0], ["Pb", "2l", 0.5, 0.2459, 0.5], ["La", "1b", 0, 0.5, 0], ["Br", "2m", 0.2571, 0, 0.6139], ["Br", "2n", 0.2387, 0.5, 0.6548], ["Br", "4o", 0.2619, 0.2773, 0.1456]], "relaxed_in": "r²SCAN+rVV10", "starting_structure": "a calculated one from the Alexandria database"}, "values": {"refractive_index_at_long_wavelengths": 1.96, "electronic_permittivity": 3.83, "refractive_index_at_589_nm": 2.03, "refractive_index_at_589_nm_by_polarisation": {"at 34° from c": 1.98, "at 35° from a": 2.05, "along b": 2.06}, "birefringence_at_long_wavelengths": 0.066, "birefringence_at_589_nm": 0.074, "abbe_number": 18, "onset_of_direct_absorption_at_1_per_μm_eV": 4.22, "onset_above_band_gap_eV": 0.41, "onset_of_direct_absorption_at_10_per_μm_eV": 4.4, "direct_absorption_at_589_nm_per_μm": 0, "efficiency_of_an_ideal_solar_cell_0.5_μm_thick_by_direct_absorption_percent": 0.0}, "ground_state": {"method": "r²SCAN+rVV10", "program": "dft", "energy_above_hull_meV_per_atom": 95, "magnetic_order": "none"}, "notes_on_the_results": {"notes": ["Every transition is moved up by 0.49 eV, which makes the least direct gap 3.82 eV, as in HSE06. That is also its band gap.", "The transition across r²SCAN+rVV10's least direct gap, at the zone-boundary point k = (0.5, 0, 0), is forbidden or nearly so: its Kane energy 2|p|²/m is under 0.01 eV. The first transition at that point whose mean Kane energy is 1 eV or more lies 0.81 eV higher.", "Direct absorption that is under 1 per μm, but can still matter in a thick piece, begins at the least direct gap of 3.82 eV.", "Some polarisation reaches 1 per μm at 4.17 eV, and at 4.41 eV all of them do, a spread of 0.25 eV. The first polarisation lies at 19° from a and the last along b, 90° apart.", "Up to 11 eV, the mean ε₂, smoothed by 0.1 eV, has a peak of 7.2 at 6.0 eV.", "Spin–orbit coupling, which is left out, narrows the least direct gap by 0.57 eV, and may move the onsets by as much."]}, "run_times": {"this_property": ["HSE06 single point with band energies (12 atoms, 12 k-points, bands at 7 k-points): 18 s on 16 vCPUs (Intel Xeon).", "r²SCAN+rVV10 single point with independent-particle optics (12 atoms, 36 k-points, 18-point k-mesh for the optics, 141 bands, k·p interpolation between the k-points): 2.6 min on 4 vCPUs (Intel Xeon).", "r²SCAN+rVV10 single point with independent-particle optics (12 atoms, 36 k-points, 1 k-point for the optics, 43 empty bands): 72 s on 4 vCPUs (Intel Xeon).", "Together these used 20 vCPU-minutes."]}}